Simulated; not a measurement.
{"formula": "Ba2AlO3F", "space_group": "P4/nmm", "property": "elastic stiffness", "method": {"name": "r²SCAN, from the stresses under strains of about 1% with the atoms relaxed, at 0 K", "program": "dft", "known_error": "In our tests of r²SCAN on semiconductors and insulators without moments, the bulk modulus was typically 6% from the measured one (167 crystals), and the shear modulus 4%, mostly too high (57)."}, "notes": ["The constants are the independent ones, in Voigt's notation, with x along a and y in the plane of a and b.", "The first three moduli are a polycrystal's, as Hill's means of Reuss's and Voigt's bounds, and they give the sound speeds and the Debye temperature. The hydrostatic bulk modulus is a single crystal's, in the limit of zero pressure. The minimum conductivity is Cahill's estimate of what vibrations alone would carry in the same solid fully disordered, at high temperature, and isn't the crystal's.", "An elastically stable crystal can still have unstable vibrations.", "The remaining notes are on the crystal's structure and ground state.", "The gap in r²SCAN is typically 20 to 30% too narrow, by our tests."], "values": {"bulk_modulus_GPa": 97.5, "shear_modulus_GPa": 46.7, "young_modulus_GPa": 121, "poisson_ratio": 0.29, "elastically_stable": true, "elastic_constants_GPa": {"C11": 167, "C12": 109, "C13": 55.1, "C33": 131, "C44": 34.2, "C66": 111}, "density_g_per_cm3": 5.79, "hydrostatic_bulk_modulus_GPa": 94.6, "bulk_modulus_bounds_GPa": [94.6, 100], "shear_modulus_bounds_GPa": [41.0, 52.3], "universal_anisotropy_index": 1.4, "bulk_over_shear_modulus": 2.09, "young_moduli_along_x_y_z_GPa": [92.9, 92.9, 109], "linear_compressibilities_along_x_y_z_per_TPa": [2.51, 2.51, 5.54], "longitudinal_sound_speed_km_per_s": 5.25, "transverse_sound_speed_km_per_s": 2.84, "mean_sound_speed_km_per_s": 3.17, "debye_temperature_K": 382, "minimum_lattice_thermal_conductivity_W_per_m_K": 1.0}, "structure": {"origin_choice": 2, "cell": {"a": 3.856, "c": 14.213}, "sites": [["Ba", "2c", 0.25, 0.25, 0.102], ["Ba", "2c", 0.25, 0.25, 0.3767], ["Al", "2c", 0.25, 0.25, 0.776], ["O", "2c", 0.25, 0.25, 0.9032], ["O", "4f", 0.75, 0.25, 0.248], ["F", "2c", 0.25, 0.25, 0.5742]], "relaxed_in": "r²SCAN", "starting_structure": "a calculated one from the Open Quantum Materials Database"}, "ground_state": {"method": "r²SCAN", "program": "dft", "energy_above_hull_meV_per_atom": 88, "magnetic_order": "none"}, "run_times": {"this_property": ["r²SCAN relaxation in a fixed cell for the elastic constants, 4 runs (14 atoms, 98 k-points): from 13 s (6 steps) to 22 s (5 steps) on 16 vCPUs (Intel Xeon), summing to 70 s.", "r²SCAN relaxation in a fixed cell for the elastic constants (14 atoms, 98 k-points, 1 step): 19 s on 4 vCPUs (Intel Xeon).", "Together these used 20 vCPU-minutes."]}}